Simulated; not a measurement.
{"material": "amorphous Si₀.₆Ta₀.₄O₁.₆N₀.₄ on monolayer MoTe₂", "family": "amorphous insulators on monolayer channels", "design": {"channel": "MoTe2", "host": "Si", "guest": "Ta", "share": 0.4, "nitrogen": 0.2}, "what": "one periodic stack of amorphous Si₀.₆Ta₀.₄O₁.₆N₀.₄ and monolayer MoTe₂, with two interfaces", "formula": "Mo12Ta20H8N20O84Si30Te24", "method": "A stack is periodic, with one perfect trigonal prismatic sheet of 12 formula units between the two faces of a film of the insulator. The film was melted and quenched alone by the learned potential PET-MAD, with every mass set to 25 u, and four hydrogens on each face, which extra anions balance (two H₂O in an oxide). Restraints kept it within 21 Å, the anions apart, and each hydrogen on an anion near its face. That potential, with D3's dispersion, laid the sheet on the film and set the stack's height. Then r²SCAN+rVV10 relaxed its atoms for up to about eight steps at Γ, and r²SCAN at one other k-point lined up the sheet and the film's middle by the potentials at their atoms. The insulator's edges are medians over 6 cells of the glass alone, which PET-MAD quenched and r²SCAN relaxed. They are from PBE0 with 1/ε∞ of exact exchange, in one snapshot of PET-MAD's zero-point and 300 K vibrations. The sheet is cut from the 2H crystal, as r²SCAN+rVV10 relaxes that. Its edges are the free sheet's in HSE06, each moved as spin–orbit coupling moves r²SCAN's. The code is our DFT code, but for the crystal, the spin–orbit shifts and the glass's ε∞, which are VASP's.", "check_against_measurements": {"summary": "This method failed its check, against 20 barriers for holes by photoemission on MoS₂ and WS₂ of one or more layers. A change of insulator was 1.31 eV off (root mean square), where 0.5 was allowed and predicting no change gives 1.28. The values were 1.0 eV off, and the worst, one each of TiO₂ and ZnO, 2.5 eV. Three changes of channel on silica were 0.95 eV off, against 0.57. Six conduction edges by internal photoemission were from 0.4 eV too low to 1.4 eV too high. These figures are from before hydrogen was tethered to the anions in the melt. The channel's gap, which the barrier for electrons subtracts, is unchecked, as are the density, the permittivity and the bonds.", "properties": {}}, "caveats": ["The barriers rest on the dipoles of the film's faces, which the potential and the assumed amount of hydrogen set, and the standard errors leave that out. The potential feels no long-range field, and nothing keeps a film unpolarised. So a stack's barriers are for the film's middle, between faces whose own can differ by 2 eV. An insulator that is grown on a sheet may meet it quite differently, and its screening of the sheet's gap isn't included.", "A stack has a gap if r²SCAN gives it over 0.3 eV at its one k-point. The others are averaged in, and the mean is unsound if they are the majority.", "By our own rule, a cell is partly crystallised if its cations' strongest Bragg peak is over half a perfect crystal's. Glassy ones have 0.15 to 0.4 of it, and some lie between.", "The hybrid's gaps of these glasses can miss those of real films by about 2 eV either way. Silica's is 9.9 eV against a measured 8.9 (Afanas'ev and Stesmans, 2000).", "The quick quench leaves defects in some films, such as molecules of water, or silicon with under four anions."], "against_photoemission": "This very pair wasn't compared. In the check's SiO₂ on multilayer MoTe₂, the insulator's conduction edge over the channel's valence edge is 0.28 eV below one group's measured value. Nitrogen moves the valence edge, and this design may miss by another amount.", "this_stack": {"electron_barrier_ev": 1.032, "hole_barrier_ev": 3.065, "r2scan_gap_at_one_k_point_ev": 1.512}, "mean_of_all_stacks": {"electron_barrier_ev": 0.957, "hole_barrier_ev": 3.138, "percent_with_a_gap": 93.75}, "partly_crystallised": false, "strongest_bragg_peak_of_the_cations": 0.192, "closest_pair_across_without_hydrogen": {"atoms": "Te–O", "angstrom": 2.84}, "hydrogens_on_no_anion": 0, "oxygens_with_two_or_more_hydrogens": 0, "silicons_with_under_four_anions": 1, "quench_ps": 13.8, "structure_from_learned_potential": {"lattice_angstrom": [[12.271, 0.0, 0.0], [-6.135, 10.627, 0.0], [0.0, 0.0, 27.911]], "sites_fractional": [["Mo", 0.1331, 0.6471, 0.0592], ["Te", 0.799, 0.3134, 0.9936], ["Te", 0.797, 0.3131, 0.1211], ["Mo", 0.2997, 0.9803, 0.0588], ["Te", 0.9677, 0.6475, 0.9942], ["Te", 0.9653, 0.6455, 0.123], ["Mo", 0.132, 0.1471, 0.0586], ["Te", 0.7988, 0.8128, 0.9943], ["Te", 0.8002, 0.8135, 0.1232], ["Mo", 0.2993, 0.4802, 0.0591], ["Te", 0.9647, 0.1456, 0.9941], ["Te", 0.9645, 0.1472, 0.1225], ["Mo", 0.4628, 0.8108, 0.0608], ["Te", 0.1334, 0.4807, 0.9945], ["Te", 0.1317, 0.4794, 0.1234], ["Mo", 0.466, 0.3132, 0.0582], ["Te", 0.1325, 0.9804, 0.9944], ["Te", 0.1326, 0.9804, 0.1227], ["Mo", 0.6326, 0.6468, 0.059], ["Te", 0.2986, 0.3134, 0.9945], ["Te", 0.2997, 0.3133, 0.1229], ["Mo", 0.7984, 0.9791, 0.0587], ["Te", 0.4656, 0.647, 0.9951], ["Te", 0.4657, 0.6453, 0.1238], ["Mo", 0.6313, 0.1458, 0.0579], ["Te", 0.2999, 0.8128, 0.9951], ["Te", 0.2974, 0.8139, 0.1244], ["Mo", 0.7998, 0.4807, 0.0576], ["Te", 0.4657, 0.1464, 0.9935], ["Te", 0.4668, 0.1474, 0.1227], ["Mo", 0.9661, 0.8131, 0.0586], ["Te", 0.6324, 0.4807, 0.9939], ["Te", 0.6341, 0.4788, 0.122], ["Mo", 0.9654, 0.3135, 0.0581], ["Te", 0.6267, 0.973, 0.9963], ["Te", 0.6324, 0.9809, 0.1233], ["N", 0.8974, 0.15, 0.7351], ["Ta", 0.2648, 0.1549, 0.3486], ["O", 0.1977, 0.1437, 0.2847], ["O", 0.5025, 0.824, 0.7661], ["O", 0.9236, 0.2927, 0.4221], ["O", 0.9581, 0.3293, 0.3082], ["Ta", 0.317, 0.9792, 0.4183], ["O", 0.0836, 0.1078, 0.7387], ["O", 0.5229, 0.1923, 0.673], ["N", 0.7365, 0.1739, 0.6685], ["Si", 0.5453, 0.1863, 0.3541], ["Si", 0.2125, 0.3426, 0.7937], ["Si", 0.9174, 0.4905, 0.4953], ["O", 0.4894, 0.2322, 0.7987], ["Si", 0.853, 0.2805, 0.6314], ["Si", 0.8234, 0.7857, 0.7109], ["Ta", 0.6833, 0.6816, 0.6224], ["O", 0.0283, 0.1402, 0.3373], ["Ta", 0.471, 0.084, 0.544], ["N", 0.5087, 0.6962, 0.8538], ["Ta", 0.5091, 0.4014, 0.7774], ["O", 0.8523, 0.5194, 0.4493], ["O", 0.3943, 0.2818, 0.6229], ["O", 0.5145, 0.2537, 0.5251], ["N", 0.8203, 0.5277, 0.338], ["O", 0.7977, 0.7683, 0.3375], ["O", 0.6862, 0.6558, 0.7024], ["Ta", 0.5413, 0.738, 0.5186], ["N", 0.1707, 0.7653, 0.5447], ["O", 0.6854, 0.4584, 0.7962], ["O", 0.2031, 0.5508, 0.2952], ["Ta", 0.4175, 0.0712, 0.8199], ["O", 0.0655, 0.5455, 0.4848], ["Ta", 0.4813, 0.5665, 0.7005], ["N", 0.6317, 0.1716, 0.3099], ["Si", 0.1284, 0.9461, 0.8219], ["N", 0.5653, 0.0794, 0.5946], ["N", 0.9839, 0.5334, 0.8061], ["Ta", 0.2184, 0.7061, 0.495], ["Si", 0.9241, 0.2556, 0.2549], ["O", 0.5782, 0.5877, 0.3091], ["Si", 0.6528, 0.6641, 0.357], ["Si", 0.3423, 0.6897, 0.288], ["O", 0.0571, 0.8864, 0.5892], ["O", 0.0123, 0.9685, 0.8275], ["O", 0.6351, 0.8998, 0.4916], ["Si", 0.2543, 0.3792, 0.4157], ["O", 0.6598, 0.7583, 0.5687], ["N", 0.6433, 0.5627, 0.3996], ["N", 0.7796, 0.2917, 0.8477], ["O", 0.7862, 0.6036, 0.6114], ["O", 0.0969, 0.2599, 0.5502], ["Ta", 0.8332, 0.8007, 0.2734], ["Si", 0.5886, 0.9801, 0.4599], ["O", 0.6992, 0.123, 0.4519], ["O", 0.5471, 0.6953, 0.654], ["O", 0.4773, 0.9882, 0.4876], ["Ta", 0.8109, 0.408, 0.7998], ["O", 0.3611, 0.1216, 0.4571], ["O", 0.3949, 0.4939, 0.4048], ["O", 0.511, 0.9714, 0.6867], ["O", 0.4004, 0.7434, 0.3405], ["Si", 0.4032, 0.415, 0.6093], ["O", 0.0839, 0.7968, 0.8264], ["O", 0.2821, 0.2296, 0.5127], ["O", 0.9171, 0.3473, 0.2166], ["O", 0.5167, 0.5137, 0.2207], ["N", 0.2456, 0.8153, 0.442], ["N", 0.4983, 0.3914, 0.7107], ["Si", 0.5384, 0.8375, 0.3616], ["Ta", 0.123, 0.6853, 0.795], ["O", 0.0644, 0.1395, 0.6481], ["Ta", 0.9871, 0.9716, 0.6212], ["O", 0.5328, 0.0565, 0.858], ["O", 0.5508, 0.5156, 0.6046], ["O", 0.4062, 0.9681, 0.7691], ["O", 0.2764, 0.7028, 0.8162], ["O", 0.8598, 0.6719, 0.257], ["O", 0.5129, 0.5612, 0.7766], ["O", 0.8427, 0.3376, 0.5006], ["Si", 0.7067, 0.0862, 0.3131], ["O", 0.3531, 0.4552, 0.6565], ["O", 0.613, 0.9355, 0.3181], ["Si", 0.9468, 0.1633, 0.5516], ["O", 0.8028, 0.12, 0.358], ["O", 0.3057, 0.156, 0.7026], ["O", 0.1941, 0.9872, 0.7686], ["Ta", 0.7431, 0.476, 0.3955], ["O", 0.925, 0.0278, 0.5704], ["O", 0.2241, 0.3834, 0.4725], ["O", 0.9623, 0.9682, 0.266], ["O", 0.7712, 0.4194, 0.2464], ["O", 0.7941, 0.122, 0.2645], ["N", 0.0756, 0.2239, 0.8179], ["Si", 0.231, 0.3244, 0.5239], ["O", 0.3311, 0.4239, 0.5622], ["Si", 0.1932, 0.8829, 0.5811], ["O", 0.8293, 0.3956, 0.6178], ["N", 0.84, 0.8463, 0.6521], ["O", 0.1464, 0.3761, 0.3825], ["N", 0.5445, 0.623, 0.4799], ["O", 0.1782, 0.3516, 0.7365], ["Si", 0.5475, 0.6267, 0.2576], ["Ta", 0.7174, 0.1192, 0.8572], ["Si", 0.0547, 0.1172, 0.2814], ["N", 0.3094, 0.0205, 0.5642], ["Ta", 0.9395, 0.0533, 0.7893], ["Ta", 0.9759, 0.256, 0.3635], ["O", 0.6539, 0.0748, 0.7607], ["O", 0.3699, 0.6065, 0.7289], ["O", 0.8451, 0.8888, 0.7515], ["Si", 0.172, 0.0524, 0.7214], ["Si", 0.7739, 0.1767, 0.7272], ["Ta", 0.3992, 0.6532, 0.7972], ["O", 0.3726, 0.7048, 0.5172], ["Si", 0.5182, 0.95, 0.7432], ["O", 0.469, 0.0515, 0.3809], ["O", 0.144, 0.7199, 0.7282], ["O", 0.2536, 0.2497, 0.3999], ["O", 0.604, 0.7553, 0.3748], ["O", 0.439, 0.6611, 0.2578], ["O", 0.9927, 0.6246, 0.6371], ["O", 0.0951, 0.9468, 0.6803], ["Si", 0.8531, 0.5372, 0.2789], ["N", 0.2753, 0.7616, 0.2568], ["O", 0.8944, 0.1504, 0.4978], ["Si", 0.435, 0.2548, 0.6753], ["O", 0.8112, 0.0469, 0.8273], ["O", 0.7577, 0.1124, 0.9166], ["N", 0.209, 0.9974, 0.3726], ["Si", 0.8717, 0.5395, 0.6015], ["O", 0.8973, 0.5476, 0.5446], ["O", 0.2109, 0.8463, 0.6373], ["Si", 0.1454, 0.6302, 0.2688], ["Ta", 0.0715, 0.7626, 0.6779], ["Si", 0.8383, 0.2258, 0.4689], ["Si", 0.5778, 0.1008, 0.6528], ["O", 0.8758, 0.2152, 0.5851], ["O", 0.9862, 0.3288, 0.662], ["O", 0.4372, 0.2204, 0.3361], ["O", 0.681, 0.759, 0.2437], ["O", 0.8055, 0.3166, 0.7453], ["O", 0.6331, 0.3003, 0.3912], ["O", 0.3325, 0.3185, 0.7964], ["O", 0.4817, 0.3782, 0.4577], ["Si", 0.5158, 0.5167, 0.4381], ["O", 0.2669, 0.4839, 0.8143], ["Ta", 0.0467, 0.238, 0.6972], ["O", 0.9258, 0.7373, 0.7151], ["O", 0.5367, 0.9009, 0.4111], ["N", 0.0363, 0.2146, 0.2433], ["O", 0.0038, 0.5882, 0.2705], ["N", 0.262, 0.0234, 0.8564], ["Si", 0.4106, 0.2492, 0.4886], ["H", 0.5564, 0.4647, 0.2276], ["H", 0.6713, 0.2451, 0.2862], ["H", 0.8536, 0.3793, 0.2267], ["H", 0.115, 0.2783, 0.2259], ["H", 0.5867, 0.6887, 0.8569], ["H", 0.2552, 0.0215, 0.8927], ["H", 0.0573, 0.2421, 0.8516], ["H", 0.4978, 0.7377, 0.8834]]}, "structure_after_r2scan": {"lattice_angstrom": [[12.271, 0.0, 0.0], [-6.135, 10.627, 0.0], [0.0, 0.0, 27.911]], "sites_fractional": [["Mo", 0.0964, 0.6091, 0.0544], ["Te", 0.7631, 0.2771, 0.9901], ["Te", 0.7609, 0.2735, 0.1185], ["Mo", 0.2638, 0.9413, 0.0545], ["Te", 0.9301, 0.608, 0.9896], ["Te", 0.9302, 0.608, 0.1195], ["Mo", 0.096, 0.1087, 0.0547], ["Te", 0.763, 0.7745, 0.9899], ["Te", 0.7642, 0.7749, 0.1188], ["Mo", 0.2639, 0.4407, 0.0541], ["Te", 0.9297, 0.1079, 0.9899], ["Te", 0.9282, 0.1079, 0.1188], ["Mo", 0.4259, 0.7718, 0.0555], ["Te", 0.0962, 0.4413, 0.9901], ["Te", 0.0973, 0.4415, 0.1182], ["Mo", 0.4285, 0.2733, 0.0542], ["Te", 0.0964, 0.9418, 0.9904], ["Te", 0.0963, 0.9412, 0.1188], ["Mo", 0.5962, 0.6086, 0.0547], ["Te", 0.2623, 0.2737, 0.9897], ["Te", 0.2632, 0.2746, 0.1191], ["Mo", 0.763, 0.9409, 0.0543], ["Te", 0.4295, 0.6081, 0.9903], ["Te", 0.4286, 0.6071, 0.1192], ["Mo", 0.5956, 0.1079, 0.0537], ["Te", 0.2627, 0.7745, 0.9899], ["Te", 0.2613, 0.7745, 0.1198], ["Mo", 0.7644, 0.4427, 0.0546], ["Te", 0.4295, 0.1077, 0.9894], ["Te", 0.4302, 0.1079, 0.1188], ["Mo", 0.9296, 0.7735, 0.0543], ["Te", 0.5965, 0.4417, 0.9903], ["Te", 0.5966, 0.4404, 0.1182], ["Mo", 0.9283, 0.2741, 0.0543], ["Te", 0.5916, 0.936, 0.9912], ["Te", 0.5955, 0.9411, 0.1188], ["N", 0.9055, 0.1602, 0.7359], ["Ta", 0.2797, 0.1671, 0.3503], ["O", 0.2114, 0.151, 0.2866], ["O", 0.5093, 0.8316, 0.7656], ["O", 0.935, 0.3058, 0.4215], ["O", 0.9691, 0.3366, 0.3069], ["Ta", 0.3364, 0.9938, 0.4227], ["O", 0.0934, 0.1207, 0.7407], ["O", 0.5277, 0.1969, 0.6713], ["N", 0.7441, 0.183, 0.6687], ["Si", 0.5595, 0.1981, 0.3559], ["Si", 0.2177, 0.3503, 0.7966], ["Si", 0.9272, 0.5015, 0.4959], ["O", 0.4895, 0.2346, 0.7968], ["Si", 0.861, 0.2911, 0.6324], ["Si", 0.8306, 0.7961, 0.7112], ["Ta", 0.6898, 0.6906, 0.6247], ["O", 0.0406, 0.1519, 0.3373], ["Ta", 0.4833, 0.0981, 0.5439], ["N", 0.5182, 0.716, 0.8525], ["Ta", 0.5129, 0.4061, 0.7779], ["O", 0.8632, 0.5335, 0.4508], ["O", 0.3912, 0.2839, 0.6247], ["O", 0.5256, 0.2698, 0.5294], ["N", 0.8307, 0.5373, 0.3397], ["O", 0.8101, 0.7712, 0.3362], ["O", 0.693, 0.6665, 0.7035], ["Ta", 0.5503, 0.7508, 0.5202], ["N", 0.1777, 0.7741, 0.5479], ["O", 0.6872, 0.4621, 0.7984], ["O", 0.2221, 0.5591, 0.2949], ["Ta", 0.412, 0.0712, 0.8162], ["O", 0.0757, 0.5574, 0.4859], ["Ta", 0.485, 0.5721, 0.7007], ["N", 0.6487, 0.1876, 0.3121], ["Si", 0.128, 0.9482, 0.824], ["N", 0.5792, 0.0902, 0.5931], ["N", 0.9851, 0.5338, 0.8083], ["Ta", 0.2272, 0.7167, 0.498], ["Si", 0.933, 0.2589, 0.2537], ["O", 0.582, 0.5974, 0.3103], ["Si", 0.6647, 0.675, 0.3567], ["Si", 0.3584, 0.7023, 0.2893], ["O", 0.0703, 0.9052, 0.5892], ["O", 0.0149, 0.9758, 0.8283], ["O", 0.6444, 0.9152, 0.4952], ["Si", 0.2652, 0.3901, 0.4168], ["O", 0.6659, 0.7623, 0.5702], ["N", 0.6527, 0.5741, 0.4001], ["N", 0.7759, 0.2888, 0.8487], ["O", 0.789, 0.6097, 0.611], ["O", 0.1086, 0.2736, 0.5522], ["Ta", 0.8514, 0.8067, 0.2727], ["Si", 0.6, 0.9919, 0.4606], ["O", 0.7121, 0.1335, 0.4519], ["O", 0.5513, 0.7043, 0.6558], ["O", 0.4876, 0.0049, 0.4856], ["Ta", 0.8104, 0.409, 0.8022], ["O", 0.3791, 0.1403, 0.4594], ["O", 0.4051, 0.5068, 0.4063], ["O", 0.5211, 0.9771, 0.6847], ["O", 0.4139, 0.7479, 0.3429], ["Si", 0.4046, 0.4199, 0.613], ["O", 0.0785, 0.7978, 0.8272], ["O", 0.2929, 0.2417, 0.5148], ["O", 0.9204, 0.3462, 0.2149], ["O", 0.521, 0.5255, 0.2207], ["N", 0.2564, 0.8283, 0.4457], ["N", 0.5022, 0.3949, 0.711], ["Si", 0.551, 0.8475, 0.3631], ["Ta", 0.1212, 0.6875, 0.7967], ["O", 0.0734, 0.1502, 0.6501], ["Ta", 0.9964, 0.9838, 0.6224], ["O", 0.5258, 0.0551, 0.8538], ["O", 0.5537, 0.5189, 0.6146], ["O", 0.4071, 0.9723, 0.7643], ["O", 0.2769, 0.706, 0.8158], ["O", 0.8763, 0.6759, 0.2573], ["O", 0.5162, 0.5652, 0.7751], ["O", 0.8525, 0.3483, 0.5005], ["Si", 0.7187, 0.0973, 0.3143], ["O", 0.3487, 0.4576, 0.659], ["O", 0.6189, 0.9484, 0.3202], ["Si", 0.958, 0.1766, 0.5525], ["O", 0.8157, 0.1287, 0.359], ["O", 0.3127, 0.1575, 0.7045], ["O", 0.1974, 0.9917, 0.7705], ["Ta", 0.7532, 0.4876, 0.397], ["O", 0.9347, 0.0406, 0.5714], ["O", 0.2354, 0.3952, 0.4738], ["O", 0.9769, 0.9759, 0.2683], ["O", 0.7803, 0.4216, 0.2492], ["O", 0.8036, 0.1266, 0.2657], ["N", 0.0798, 0.2325, 0.8202], ["Si", 0.2423, 0.3374, 0.5254], ["O", 0.3441, 0.4369, 0.5638], ["Si", 0.2034, 0.895, 0.5828], ["O", 0.8356, 0.4055, 0.6191], ["N", 0.8469, 0.8545, 0.6522], ["O", 0.1573, 0.3866, 0.3834], ["N", 0.5576, 0.6416, 0.4798], ["O", 0.1823, 0.3633, 0.7399], ["Si", 0.5597, 0.6392, 0.2577], ["Ta", 0.7088, 0.1141, 0.8553], ["Si", 0.0693, 0.126, 0.2819], ["N", 0.322, 0.0301, 0.5646], ["Ta", 0.9448, 0.0623, 0.7904], ["Ta", 0.9874, 0.2666, 0.3626], ["O", 0.6581, 0.0805, 0.76], ["O", 0.3745, 0.6138, 0.7298], ["O", 0.8532, 0.9002, 0.7514], ["Si", 0.1769, 0.0597, 0.7233], ["Si", 0.7803, 0.1844, 0.7277], ["Ta", 0.402, 0.6607, 0.7976], ["O", 0.3813, 0.7161, 0.5191], ["Si", 0.5227, 0.9558, 0.7416], ["O", 0.4864, 0.0641, 0.3835], ["O", 0.1422, 0.7191, 0.7295], ["O", 0.2678, 0.2621, 0.4018], ["O", 0.6258, 0.7737, 0.3752], ["O", 0.459, 0.6849, 0.257], ["O", 0.9979, 0.6366, 0.6374], ["O", 0.0973, 0.955, 0.6821], ["Si", 0.8644, 0.5409, 0.2805], ["N", 0.2845, 0.7743, 0.2632], ["O", 0.9091, 0.1653, 0.4981], ["Si", 0.439, 0.2583, 0.6762], ["O", 0.8141, 0.0505, 0.8272], ["O", 0.7356, 0.0972, 0.9151], ["N", 0.2307, 0.0125, 0.3762], ["Si", 0.8774, 0.5485, 0.602], ["O", 0.906, 0.5567, 0.5455], ["O", 0.2169, 0.8593, 0.6396], ["Si", 0.1584, 0.6391, 0.2737], ["Ta", 0.077, 0.7707, 0.6797], ["Si", 0.8515, 0.2385, 0.4683], ["Si", 0.5861, 0.1078, 0.6518], ["O", 0.8868, 0.2288, 0.5857], ["O", 0.993, 0.3401, 0.6639], ["O", 0.4516, 0.2318, 0.3374], ["O", 0.6984, 0.7662, 0.245], ["O", 0.8098, 0.3229, 0.7468], ["O", 0.6438, 0.3123, 0.3939], ["O", 0.336, 0.3238, 0.7973], ["O", 0.4953, 0.3966, 0.4618], ["Si", 0.5272, 0.5317, 0.439], ["O", 0.2772, 0.4927, 0.8181], ["Ta", 0.056, 0.2509, 0.6987], ["O", 0.9309, 0.7449, 0.7162], ["O", 0.5451, 0.9058, 0.4136], ["N", 0.0471, 0.2199, 0.2432], ["O", 0.0142, 0.5837, 0.2749], ["N", 0.2626, 0.0251, 0.857], ["Si", 0.4241, 0.2659, 0.4915], ["H", 0.5611, 0.4751, 0.2224], ["H", 0.6875, 0.2614, 0.2881], ["H", 0.8598, 0.3793, 0.226], ["H", 0.1172, 0.2731, 0.2199], ["H", 0.6113, 0.7447, 0.8511], ["H", 0.2629, 0.0246, 0.8934], ["H", 0.0584, 0.2497, 0.8535], ["H", 0.4858, 0.6894, 0.8865]]}, "definitions": "The barrier for holes is the channel's valence edge less the insulator's, and that for electrons is the insulator's conduction edge less the channel's. By our own rule, the glass's valence edge passes over one filled level for every 20 anions, which in oxides usually puts it 0.2 to 0.7 eV under the highest, and with nitrogen can put it further. Its conduction edge passes over up to as many empty levels that are spread over fewer than ten atoms.", "run_times": ["r²SCAN and HSE06 on the channel in our DFT code, 2 runs (3 to 12 atoms): 17 to 235 s each on 16 vCPUs (AMD EPYC, Intel Xeon).", "melt, quench and vibrations of the glass with PET-MAD, 6 runs (105 atoms): 845 to 952 s each on 4 vCPUs (Intel Xeon).", "r²SCAN relaxation of the glass in our DFT code, 6 runs (105 atoms): 141 to 367 s each on 16 vCPUs (AMD EPYC, Intel Xeon).", "levels of the glass in our DFT code, once with HSE06 and twice with dielectric-dependent PBE0, 6 runs (105 atoms): 187 to 433 s each on 16 vCPUs (AMD EPYC, Intel Xeon).", "melt and quench of the film with PET-MAD, 16 runs (162 atoms): 2,442 to 3,248 s each on 4 vCPUs (AMD EPYC).", "relaxation of the sheet on the film with PET-MAD and D3, 16 runs (198 atoms): 333 to 951 s each on 4 vCPUs (AMD EPYC, Intel Xeon).", "r²SCAN+rVV10 relaxation of the stack in our DFT code, 16 runs (198 atoms): 106 to 210 s each on 16 vCPUs (AMD EPYC, Intel Xeon)."]}